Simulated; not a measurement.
{"series": "On LiF(100), a compound of Al hands one Cl to one Li atom, and leaves with one of the surface's halogen atoms", "what_changes": "the ligands that stay", "about": "These values are gathered from the members' own records, and the series may have further members that aren't given here. A pair of members is compared in the methods that have both. The methods disagree on it if two put it in opposite orders, each by more than any stated margin, and it's otherwise too close to tell if one is within that margin. Signs are counted likewise. A percentage is null where the mean size is within the margin. Agreement between methods doesn't show that they're right.", "quantities": [{"quantity": "the barrier from the lowest earlier minimum on the surface to the saddle, in eV", "methods_and_checks": ["A model of a step in thermal atomic layer etching. Materials and reagents are varied systematically, so this pair needn't be a known or workable etch. A star marks what is bound to the surface. Each gas is the one written molecule, though some would condense or form dimers, as those of Al and Ga do strongly. Plane-wave PAW DFT on slabs in the DFT code, with no zero-point terms. A learned potential proposed the structures, r²SCAN+rVV10 converged them, and any other method is a single point on those. This sort missed our check against the temperatures at which chlorosilanes begin to exchange Cl for F on fluoride powders, which tests only an order. Over 14 cases, the path's highest point over the free reagent in r²SCAN+rVV10 put 16 of 22 like pairs (73%) in the measured order, where the mark was 75% and chance gives 50%. No other reagent or sort of surface was tested. Si(CH₃)₄, which doesn't react, lay above SiCl₄ on 5 of the 5 fluorides that have both values, where the mark was 5 of 6. No single step's measured barrier was found. RPBE has no dispersion term, so can put a state that dispersion binds, as it does a large adsorbed molecule, far too high. The methods' agreement is therefore also counted without it. A search with twice the effort and another seed led DFT to a highest saddle or a product over 0.1 eV lower in 8 of 28 repeated cases (by up to 1.19 eV), and to another sort of outcome in 3. On bare oxides alone, it found a lower one in 4 of 7. "], "members": [{"member": "AlCl(CH₃)₂", "note": "F* + AlCl(CH₃)₂ → Cl* + AlF(CH₃)₂. Al goes to a bridging F of the same Li atom. The path rises with no saddle."}, {"member": "AlCl₂(CH₃)", "note": "F* + AlCl₂(CH₃) → Cl* + AlFCl(CH₃). Al goes to a bridging F of the same Li atom. The Al–F bond is already made at the path's start, and its forming may have a barrier. In r²SCAN+rVV10 this path's own products lie 0.8 eV above the saddle. In r²SCAN+rVV10 another proposed path, which wasn't followed, has a saddle 0.9 eV lower. Its own record lists a doubt.", "r²SCAN+rVV10": 0.97, "HSE06-D3(BJ)": 0.92, "rev-vdW-DF2": 0.95, "RPBE": 1.05, "ωB97M-V": 0.94}, {"member": "AlCl₃", "note": "F* + AlCl₃ → Cl* + AlFCl₂. Al goes to a bridging F of the same Li atom. The Al–F bond is already made at the path's start, and its forming may have a barrier. In r²SCAN+rVV10 this path's own products lie 1.0 eV above the saddle.", "r²SCAN+rVV10": 0.94, "HSE06-D3(BJ)": 0.88, "rev-vdW-DF2": 0.92, "RPBE": 1.02, "ωB97M-V": 0.91}], "agreement": {"margin": 0.03, "all methods but RPBE": {"on_each_member's_sign": {"agree": 2, "disagree": 0}, "on_each_pair's_order": {"agree": 0, "disagree": 0, "too_close_to_tell": 1}}, "all methods": {"on_each_member's_sign": {"agree": 2, "disagree": 0}, "on_each_pair's_order": {"agree": 0, "disagree": 0, "too_close_to_tell": 1}}, "HSE06-D3(BJ) against r²SCAN+rVV10": {"on_each_member's_sign": {"agree": 2, "disagree": 0}, "on_each_pair's_order": {"agree": 0, "disagree": 0, "too_close_to_tell": 1}, "mean_difference": -0.055, "mean_absolute_difference_as_percent_of_the_mean_size": 5.8, "mean_absolute_difference_in_changes_between_members_as_percent_of_their_mean_size": 33.3}, "rev-vdW-DF2 against r²SCAN+rVV10": {"on_each_member's_sign": {"agree": 2, "disagree": 0}, "on_each_pair's_order": {"agree": 0, "disagree": 0, "too_close_to_tell": 1}, "mean_difference": -0.02, "mean_absolute_difference_as_percent_of_the_mean_size": 2.1, "mean_absolute_difference_in_changes_between_members_as_percent_of_their_mean_size": 0.0}, "ωB97M-V against r²SCAN+rVV10": {"on_each_member's_sign": {"agree": 2, "disagree": 0}, "on_each_pair's_order": {"agree": 0, "disagree": 0, "too_close_to_tell": 1}, "mean_difference": -0.03, "mean_absolute_difference_as_percent_of_the_mean_size": 3.1, "mean_absolute_difference_in_changes_between_members_as_percent_of_their_mean_size": 0.0}, "RPBE against r²SCAN+rVV10": {"on_each_member's_sign": {"agree": 2, "disagree": 0}, "on_each_pair's_order": {"agree": 0, "disagree": 0, "too_close_to_tell": 1}, "mean_difference": 0.08, "mean_absolute_difference_as_percent_of_the_mean_size": 8.4, "mean_absolute_difference_in_changes_between_members_as_percent_of_their_mean_size": 0.0}}}, {"quantity": "the largest rise on the whole way from the reactants to the products, any desorption included, in eV", "methods_and_checks": ["A model of a step in thermal atomic layer etching. Materials and reagents are varied systematically, so this pair needn't be a known or workable etch. A star marks what is bound to the surface. Each gas is the one written molecule, though some would condense or form dimers, as those of Al and Ga do strongly. Plane-wave PAW DFT on slabs in the DFT code, with no zero-point terms. A learned potential proposed the structures, r²SCAN+rVV10 converged them, and any other method is a single point on those. This sort missed our check against the temperatures at which chlorosilanes begin to exchange Cl for F on fluoride powders, which tests only an order. Over 14 cases, the path's highest point over the free reagent in r²SCAN+rVV10 put 16 of 22 like pairs (73%) in the measured order, where the mark was 75% and chance gives 50%. No other reagent or sort of surface was tested. Si(CH₃)₄, which doesn't react, lay above SiCl₄ on 5 of the 5 fluorides that have both values, where the mark was 5 of 6. No single step's measured barrier was found. RPBE has no dispersion term, so can put a state that dispersion binds, as it does a large adsorbed molecule, far too high. The methods' agreement is therefore also counted without it. A search with twice the effort and another seed led DFT to a highest saddle or a product over 0.1 eV lower in 8 of 28 repeated cases (by up to 1.19 eV), and to another sort of outcome in 3. On bare oxides alone, it found a lower one in 4 of 7. "], "members": [{"member": "AlCl(CH₃)₂", "note": "F* + AlCl(CH₃)₂ → Cl* + AlF(CH₃)₂. Al goes to a bridging F of the same Li atom. No saddle was found on its path.", "r²SCAN+rVV10": 1.52, "HSE06-D3(BJ)": 1.6, "rev-vdW-DF2": 1.31, "RPBE": 0.7, "ωB97M-V": 1.42}, {"member": "AlCl₂(CH₃)", "note": "F* + AlCl₂(CH₃) → Cl* + AlFCl(CH₃). Al goes to a bridging F of the same Li atom. The Al–F bond is already made at the path's start, and its forming may have a barrier. In r²SCAN+rVV10 this path's own products lie 0.8 eV above the saddle. In r²SCAN+rVV10 another proposed path, which wasn't followed, has a saddle 0.9 eV lower. Its own record lists a doubt.", "r²SCAN+rVV10": 1.72, "HSE06-D3(BJ)": 1.83, "rev-vdW-DF2": 1.51, "RPBE": 1.05, "ωB97M-V": 1.62}, {"member": "AlCl₃", "note": "F* + AlCl₃ → Cl* + AlFCl₂. Al goes to a bridging F of the same Li atom. The Al–F bond is already made at the path's start, and its forming may have a barrier. In r²SCAN+rVV10 this path's own products lie 1.0 eV above the saddle.", "r²SCAN+rVV10": 1.94, "HSE06-D3(BJ)": 2.07, "rev-vdW-DF2": 1.72, "RPBE": 1.17, "ωB97M-V": 1.85}], "agreement": {"margin": 0.03, "all methods but RPBE": {"on_each_member's_sign": {"agree": 3, "disagree": 0}, "on_each_pair's_order": {"agree": 3, "disagree": 0}}, "all methods": {"on_each_member's_sign": {"agree": 3, "disagree": 0}, "on_each_pair's_order": {"agree": 3, "disagree": 0}}, "HSE06-D3(BJ) against r²SCAN+rVV10": {"on_each_member's_sign": {"agree": 3, "disagree": 0}, "on_each_pair's_order": {"agree": 3, "disagree": 0}, "mean_difference": 0.107, "mean_absolute_difference_as_percent_of_the_mean_size": 6.2, "mean_absolute_difference_in_changes_between_members_as_percent_of_their_mean_size": 11.9}, "rev-vdW-DF2 against r²SCAN+rVV10": {"on_each_member's_sign": {"agree": 3, "disagree": 0}, "on_each_pair's_order": {"agree": 3, "disagree": 0}, "mean_difference": -0.213, "mean_absolute_difference_as_percent_of_the_mean_size": 12.4, "mean_absolute_difference_in_changes_between_members_as_percent_of_their_mean_size": 2.4}, "ωB97M-V against r²SCAN+rVV10": {"on_each_member's_sign": {"agree": 3, "disagree": 0}, "on_each_pair's_order": {"agree": 3, "disagree": 0}, "mean_difference": -0.0967, "mean_absolute_difference_as_percent_of_the_mean_size": 5.6, "mean_absolute_difference_in_changes_between_members_as_percent_of_their_mean_size": 2.4}, "RPBE against r²SCAN+rVV10": {"on_each_member's_sign": {"agree": 3, "disagree": 0}, "on_each_pair's_order": {"agree": 3, "disagree": 0}, "mean_difference": -0.753, "mean_absolute_difference_as_percent_of_the_mean_size": 43.6, "mean_absolute_difference_in_changes_between_members_as_percent_of_their_mean_size": 35.7}}}, {"quantity": "the saddle's energy from the gas, in eV", "methods_and_checks": ["A model of a step in thermal atomic layer etching. Materials and reagents are varied systematically, so this pair needn't be a known or workable etch. A star marks what is bound to the surface. Each gas is the one written molecule, though some would condense or form dimers, as those of Al and Ga do strongly. Plane-wave PAW DFT on slabs in the DFT code, with no zero-point terms. A learned potential proposed the structures, r²SCAN+rVV10 converged them, and any other method is a single point on those. This sort missed our check against the temperatures at which chlorosilanes begin to exchange Cl for F on fluoride powders, which tests only an order. Over 14 cases, the path's highest point over the free reagent in r²SCAN+rVV10 put 16 of 22 like pairs (73%) in the measured order, where the mark was 75% and chance gives 50%. No other reagent or sort of surface was tested. Si(CH₃)₄, which doesn't react, lay above SiCl₄ on 5 of the 5 fluorides that have both values, where the mark was 5 of 6. No single step's measured barrier was found. RPBE has no dispersion term, so can put a state that dispersion binds, as it does a large adsorbed molecule, far too high. The methods' agreement is therefore also counted without it. A search with twice the effort and another seed led DFT to a highest saddle or a product over 0.1 eV lower in 8 of 28 repeated cases (by up to 1.19 eV), and to another sort of outcome in 3. On bare oxides alone, it found a lower one in 4 of 7. "], "members": [{"member": "AlCl(CH₃)₂", "note": "F* + AlCl(CH₃)₂ → Cl* + AlF(CH₃)₂. Al goes to a bridging F of the same Li atom. The path rises with no saddle."}, {"member": "AlCl₂(CH₃)", "note": "F* + AlCl₂(CH₃) → Cl* + AlFCl(CH₃). Al goes to a bridging F of the same Li atom. The Al–F bond is already made at the path's start, and its forming may have a barrier. In r²SCAN+rVV10 this path's own products lie 0.8 eV above the saddle. In r²SCAN+rVV10 another proposed path, which wasn't followed, has a saddle 0.9 eV lower. Its own record lists a doubt.", "r²SCAN+rVV10": -0.7, "HSE06-D3(BJ)": -0.98, "rev-vdW-DF2": -0.45, "RPBE": 0.32, "ωB97M-V": -0.67}, {"member": "AlCl₃", "note": "F* + AlCl₃ → Cl* + AlFCl₂. Al goes to a bridging F of the same Li atom. The Al–F bond is already made at the path's start, and its forming may have a barrier. In r²SCAN+rVV10 this path's own products lie 1.0 eV above the saddle.", "r²SCAN+rVV10": -0.94, "HSE06-D3(BJ)": -1.24, "rev-vdW-DF2": -0.68, "RPBE": 0.08, "ωB97M-V": -0.91}], "agreement": {"margin": 0.03, "all methods but RPBE": {"on_each_member's_sign": {"agree": 2, "disagree": 0}, "on_each_pair's_order": {"agree": 1, "disagree": 0}}, "all methods": {"on_each_member's_sign": {"agree": 0, "disagree": 2}, "on_each_pair's_order": {"agree": 1, "disagree": 0}}, "HSE06-D3(BJ) against r²SCAN+rVV10": {"on_each_member's_sign": {"agree": 2, "disagree": 0}, "on_each_pair's_order": {"agree": 1, "disagree": 0}, "mean_difference": -0.29, "mean_absolute_difference_as_percent_of_the_mean_size": 35.4, "mean_absolute_difference_in_changes_between_members_as_percent_of_their_mean_size": 8.3}, "rev-vdW-DF2 against r²SCAN+rVV10": {"on_each_member's_sign": {"agree": 2, "disagree": 0}, "on_each_pair's_order": {"agree": 1, "disagree": 0}, "mean_difference": 0.255, "mean_absolute_difference_as_percent_of_the_mean_size": 31.1, "mean_absolute_difference_in_changes_between_members_as_percent_of_their_mean_size": 4.2}, "ωB97M-V against r²SCAN+rVV10": {"on_each_member's_sign": {"agree": 2, "disagree": 0}, "on_each_pair's_order": {"agree": 1, "disagree": 0}, "mean_difference": 0.03, "mean_absolute_difference_as_percent_of_the_mean_size": 3.7, "mean_absolute_difference_in_changes_between_members_as_percent_of_their_mean_size": 0.0}, "RPBE against r²SCAN+rVV10": {"on_each_member's_sign": {"agree": 0, "disagree": 2}, "on_each_pair's_order": {"agree": 1, "disagree": 0}, "mean_difference": 1.02, "mean_absolute_difference_as_percent_of_the_mean_size": 124.4, "mean_absolute_difference_in_changes_between_members_as_percent_of_their_mean_size": 0.0}}}, {"quantity": "the adsorption energy, in eV", "methods_and_checks": ["A model of a step in thermal atomic layer etching. Materials and reagents are varied systematically, so this pair needn't be a known or workable etch. A star marks what is bound to the surface. Each gas is the one written molecule, though some would condense or form dimers, as those of Al and Ga do strongly. Plane-wave PAW DFT on slabs in the DFT code, with no zero-point terms. A learned potential proposed the structures, r²SCAN+rVV10 converged them, and any other method is a single point on those. This sort missed our check against the temperatures at which chlorosilanes begin to exchange Cl for F on fluoride powders, which tests only an order. Over 14 cases, the path's highest point over the free reagent in r²SCAN+rVV10 put 16 of 22 like pairs (73%) in the measured order, where the mark was 75% and chance gives 50%. No other reagent or sort of surface was tested. Si(CH₃)₄, which doesn't react, lay above SiCl₄ on 5 of the 5 fluorides that have both values, where the mark was 5 of 6. No single step's measured barrier was found. RPBE has no dispersion term, so can put a state that dispersion binds, as it does a large adsorbed molecule, far too high. The methods' agreement is therefore also counted without it. A search with twice the effort and another seed led DFT to a highest saddle or a product over 0.1 eV lower in 8 of 28 repeated cases (by up to 1.19 eV), and to another sort of outcome in 3. On bare oxides alone, it found a lower one in 4 of 7. "], "members": [{"member": "AlCl(CH₃)₂", "note": "F* + AlCl(CH₃)₂ → Cl* + AlF(CH₃)₂. The gas is bound as an adduct, by its Al to the surface's F.", "r²SCAN+rVV10": -1.44, "HSE06-D3(BJ)": -1.65, "rev-vdW-DF2": -1.19, "RPBE": -0.46, "ωB97M-V": -1.38}, {"member": "AlCl₂(CH₃)", "note": "F* + AlCl₂(CH₃) → Cl* + AlFCl(CH₃). The gas is bound as an adduct, by its Al to the surface's F. Its own record lists a doubt.", "r²SCAN+rVV10": -1.67, "HSE06-D3(BJ)": -1.89, "rev-vdW-DF2": -1.41, "RPBE": -0.73, "ωB97M-V": -1.61}, {"member": "AlCl₃", "note": "F* + AlCl₃ → Cl* + AlFCl₂. The gas is bound as an adduct, by its Al to the surface's F.", "r²SCAN+rVV10": -1.88, "HSE06-D3(BJ)": -2.12, "rev-vdW-DF2": -1.6, "RPBE": -0.93, "ωB97M-V": -1.82}], "agreement": {"margin": 0.03, "all methods but RPBE": {"on_each_member's_sign": {"agree": 3, "disagree": 0}, "on_each_pair's_order": {"agree": 3, "disagree": 0}}, "all methods": {"on_each_member's_sign": {"agree": 3, "disagree": 0}, "on_each_pair's_order": {"agree": 3, "disagree": 0}}, "HSE06-D3(BJ) against r²SCAN+rVV10": {"on_each_member's_sign": {"agree": 3, "disagree": 0}, "on_each_pair's_order": {"agree": 3, "disagree": 0}, "mean_difference": -0.223, "mean_absolute_difference_as_percent_of_the_mean_size": 13.4, "mean_absolute_difference_in_changes_between_members_as_percent_of_their_mean_size": 6.8}, "rev-vdW-DF2 against r²SCAN+rVV10": {"on_each_member's_sign": {"agree": 3, "disagree": 0}, "on_each_pair's_order": {"agree": 3, "disagree": 0}, "mean_difference": 0.263, "mean_absolute_difference_as_percent_of_the_mean_size": 15.8, "mean_absolute_difference_in_changes_between_members_as_percent_of_their_mean_size": 6.8}, "ωB97M-V against r²SCAN+rVV10": {"on_each_member's_sign": {"agree": 3, "disagree": 0}, "on_each_pair's_order": {"agree": 3, "disagree": 0}, "mean_difference": 0.06, "mean_absolute_difference_as_percent_of_the_mean_size": 3.6, "mean_absolute_difference_in_changes_between_members_as_percent_of_their_mean_size": 0.0}, "RPBE against r²SCAN+rVV10": {"on_each_member's_sign": {"agree": 3, "disagree": 0}, "on_each_pair's_order": {"agree": 3, "disagree": 0}, "mean_difference": 0.957, "mean_absolute_difference_as_percent_of_the_mean_size": 57.5, "mean_absolute_difference_in_changes_between_members_as_percent_of_their_mean_size": 9.1}}}, {"quantity": "the reaction energy, in eV", "methods_and_checks": ["A model of a step in thermal atomic layer etching. Materials and reagents are varied systematically, so this pair needn't be a known or workable etch. A star marks what is bound to the surface. Each gas is the one written molecule, though some would condense or form dimers, as those of Al and Ga do strongly. Plane-wave PAW DFT on slabs in the DFT code, with no zero-point terms. A learned potential proposed the structures, r²SCAN+rVV10 converged them, and any other method is a single point on those. This sort missed our check against the temperatures at which chlorosilanes begin to exchange Cl for F on fluoride powders, which tests only an order. Over 14 cases, the path's highest point over the free reagent in r²SCAN+rVV10 put 16 of 22 like pairs (73%) in the measured order, where the mark was 75% and chance gives 50%. No other reagent or sort of surface was tested. Si(CH₃)₄, which doesn't react, lay above SiCl₄ on 5 of the 5 fluorides that have both values, where the mark was 5 of 6. No single step's measured barrier was found. RPBE has no dispersion term, so can put a state that dispersion binds, as it does a large adsorbed molecule, far too high. The methods' agreement is therefore also counted without it. A search with twice the effort and another seed led DFT to a highest saddle or a product over 0.1 eV lower in 8 of 28 repeated cases (by up to 1.19 eV), and to another sort of outcome in 3. On bare oxides alone, it found a lower one in 4 of 7. "], "members": [{"member": "AlCl(CH₃)₂", "note": "F* + AlCl(CH₃)₂ → Cl* + AlF(CH₃)₂.", "r²SCAN+rVV10": 0.08, "HSE06-D3(BJ)": -0.05, "rev-vdW-DF2": 0.12, "RPBE": 0.24, "ωB97M-V": 0.04}, {"member": "AlCl₂(CH₃)", "note": "F* + AlCl₂(CH₃) → Cl* + AlFCl(CH₃). Its own record lists a doubt.", "r²SCAN+rVV10": 0.05, "HSE06-D3(BJ)": -0.07, "rev-vdW-DF2": 0.1, "RPBE": 0.22, "ωB97M-V": 0.02}, {"member": "AlCl₃", "note": "F* + AlCl₃ → Cl* + AlFCl₂.", "r²SCAN+rVV10": 0.06, "HSE06-D3(BJ)": -0.06, "rev-vdW-DF2": 0.12, "RPBE": 0.24, "ωB97M-V": 0.03}], "agreement": {"margin": 0.03, "all methods but RPBE": {"on_each_member's_sign": {"agree": 0, "disagree": 3}, "on_each_pair's_order": {"agree": 0, "disagree": 0, "too_close_to_tell": 3}}, "all methods": {"on_each_member's_sign": {"agree": 0, "disagree": 3}, "on_each_pair's_order": {"agree": 0, "disagree": 0, "too_close_to_tell": 3}}, "HSE06-D3(BJ) against r²SCAN+rVV10": {"on_each_member's_sign": {"agree": 0, "disagree": 3}, "on_each_pair's_order": {"agree": 0, "disagree": 0, "too_close_to_tell": 3}, "mean_difference": -0.123, "mean_absolute_difference_as_percent_of_the_mean_size": 194.7, "mean_absolute_difference_in_changes_between_members_as_percent_of_their_mean_size": null}, "rev-vdW-DF2 against r²SCAN+rVV10": {"on_each_member's_sign": {"agree": 3, "disagree": 0}, "on_each_pair's_order": {"agree": 0, "disagree": 0, "too_close_to_tell": 3}, "mean_difference": 0.05, "mean_absolute_difference_as_percent_of_the_mean_size": 78.9, "mean_absolute_difference_in_changes_between_members_as_percent_of_their_mean_size": null}, "ωB97M-V against r²SCAN+rVV10": {"on_each_member's_sign": {"agree": 1, "disagree": 0, "too_close_to_tell": 2}, "on_each_pair's_order": {"agree": 0, "disagree": 0, "too_close_to_tell": 3}, "mean_difference": -0.0333, "mean_absolute_difference_as_percent_of_the_mean_size": 52.6, "mean_absolute_difference_in_changes_between_members_as_percent_of_their_mean_size": null}, "RPBE against r²SCAN+rVV10": {"on_each_member's_sign": {"agree": 3, "disagree": 0}, "on_each_pair's_order": {"agree": 0, "disagree": 0, "too_close_to_tell": 3}, "mean_difference": 0.17, "mean_absolute_difference_as_percent_of_the_mean_size": 268.4, "mean_absolute_difference_in_changes_between_members_as_percent_of_their_mean_size": null}}}]}